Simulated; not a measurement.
{"formula": "Sr2Cu2ZnO2S2", "space_group": "I4/mmm", "property": "surface energy and band edges", "of": {"face": "(1 0 3)", "termination": "half a plane of ZnO, with Sr at 0.74 Å beneath it as cut"}, "method": {"name": "r²SCAN on a slab, with HSE06 for the band edges that are marked so", "program": "dft", "known_error": "In our tests on ten faces, ionisation energies were on average 0.4 eV off in HSE06 and 0.8 in r²SCAN, and up to 1.1 and 1.7 too low (MgO), and seven faces' affinities 0.3 and 0.4 eV off on average, and up to 0.9 and 1.2; the surface energy is untested."}, "notes": ["The band edges are the crystal's own, and leave out the face's states in the gap.", "The cut leaves half of one plane on each side, and a face that ends in a whole plane can have very different values.", "The slab is bare and stoichiometric. A learned potential (PET-OMat) chose its cut and starting positions, from which r²SCAN relaxed it, with its middle held. A reconstruction may have been missed.", "The remaining notes are on the crystal's structure and ground state.", "r²SCAN puts Cu's and Ag's filled d levels too high, so such a compound's gap is typically 0.6 to 1.1 eV too narrow, and can close."], "structure": {"cell": {"a": 3.99, "c": 17.769}, "sites": [["Sr", "4e", 0, 0, 0.4081], ["Cu", "4d", 0, 0.5, 0.25], ["Zn", "2a", 0, 0, 0], ["O", "4c", 0, 0.5, 0], ["S", "4e", 0, 0, 0.1737]], "relaxed_in": "r²SCAN", "starting_structure": "a calculated one from the Materials Project", "slab": {"atoms": 108, "thickness_A": 19.9, "surface_cell": {"a": 3.99, "b": 21.43, "gamma": 90.0}}}, "values": {"surface_energy_J_per_m2": 0.74, "ionisation_energy_eV": 3.26, "electron_affinity_eV": 1.98, "ionisation_energy_hse06_eV": 3.97, "electron_affinity_hse06_eV": 1.68, "gap_at_face_eV": 1.12, "empty_surface_states_below_conduction_bottom_eV": 0.16, "tensile_surface_stress_averaged_over_directions_N_per_m": 1.5, "outer_atoms_move_out_from_slab_middle_A": {"O": 0.01, "Zn": -0.15}}, "ground_state": {"method": "r²SCAN", "program": "dft", "energy_above_hull_meV_per_atom": 76, "magnetic_order": "none"}, "notes_on_the_results": {"notes": ["The cut breaks 9.4 Sr–S (3.17 Å), 4.7 Cu–S (2.41 Å), 4.7 Sr–O (2.58 Å) and 2.3 Zn–O (2.00 Å) bonds per nm², besides 4.7 Cu–Cu (2.82 Å) and 2.3 Zn–S (3.09 Å) contacts, for the two new faces together.", "Another cut of this face gives 0.75 J/m², as the mean of its two sides."]}, "run_times": {"this_property": ["The learned potential PET-OMat, first guess at the structure, which DFT may not use (9 atoms): 7 s on 4 vCPUs (AMD EPYC).", "The learned potential PET-OMat, screening and relaxations of candidate slabs, 4 runs (at most 128 atoms): from 45 s (1 face) to 6.2 min (13 faces) on 16 vCPUs (Intel Xeon), summing to 10 min.", "r²SCAN single point, 13 runs (cell with vacuum): from 20 s (54 atoms, 4 k-points) to 5.2 min (90 atoms, 12 k-points) on 16 vCPUs (Intel Xeon), summing to 15 min.", "r²SCAN single point, 15 runs: from 11 s (9 atoms, 108 k-points) to 90 s (27 atoms, 18 k-points, cell with vacuum) on 4 vCPUs (Intel Xeon), summing to 9.1 min.", "r²SCAN relaxation in a fixed cell, 12 runs (cell with vacuum): from 9 s (18 atoms, 25 k-points, 4 steps) to 99 s (54 atoms, 10 k-points, 5 steps) on 16 vCPUs (Intel Xeon), summing to 11 min.", "r²SCAN single point with band energies, 6 runs (cell with vacuum): from 43 s (27 atoms, 36 k-points, bands at 39 k-points) to 3.1 min (108 atoms, 6 k-points, bands at 15 k-points) on 16 vCPUs (Intel Xeon), summing to 13 min.", "r²SCAN single point with band energies, 2 runs (9 atoms, bands at 1 k-point): 6 s (64 k-points) and 8 s (147 k-points) on 4 vCPUs (Intel Xeon).", "HSE06 single point with band energies (9 atoms, 147 k-points, bands at 1 k-point): 19 s on 16 vCPUs (Intel Xeon).", "HSE06 single point, 6 runs (cell with vacuum): from 29 s (18 atoms, 16 k-points) to 5.5 min (72 atoms, 4 k-points) on 16 vCPUs (Intel Xeon), summing to 15 min.", "Together these used 17 vCPU-hours.", "These runs were for 6 cuts of its faces together."]}}